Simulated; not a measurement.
{"formula": "C8H7N3S2", "space_group": "P2_12_12_1", "property": "refractive index and optical absorption", "method": {"name": "r²SCAN+rVV10 by independent particles, moved to HSE06's gap, without excitons, local fields, phonons or spin–orbit coupling", "program": "dft", "known_error": "In our tests on three crystals of molecules or rare-gas atoms the refractive index was 6 to 9% too high, partly because their relaxed cells are denser than the measured ones."}, "notes": ["Local fields, which are strong in a molecule or a molecular ion, would lower the index most along its bonds, and can halve the birefringence.", "The onsets rest on HSE06's gap, which is too narrow in such crystals, and leave out excitons, which lower a real edge and so take back much of that error, or reverse it. In our two tests, that gap lay 0.3 and 0.4 eV above the measured edge of absorption.", "Coordinates of k are in the reciprocal axes of the conventional cell.", "The remaining notes are on the crystal's structure and ground state.", "In a crystal of molecules, the gap in r²SCAN+rVV10 was typically 35 to 45% narrower than by G₀W₀ in our tests."], "structure": {"cell": {"a": 4.408, "b": 8.63, "c": 21.985}, "sites": [["C", "4a", 0.0073, 0.0442, 0.3589], ["C", "4a", 0.0432, 0.8268, 0.1372], ["C", "4a", 0.0672, 0.9505, 0.9519], ["C", "4a", 0.0922, 0.1876, 0.3849], ["C", "4a", 0.1315, 0.9054, 0.3785], ["C", "4a", 0.1537, 0.0937, 0.9255], ["C", "4a", 0.1705, 0.3263, 0.7108], ["C", "4a", 0.1909, 0.8143, 0.9318], ["H", "4a", 0.0997, 0.4509, 0.512], ["H", "4a", 0.0652, 0.7975, 0.3571], ["H", "4a", 0.156, 0.7192, 0.5258], ["H", "4a", 0.0408, 0.3244, 0.9214], ["H", "4a", 0.1183, 0.7045, 0.9508], ["H", "4a", 0.1623, 0.0905, 0.7016], ["H", "4a", 0.2283, 0.5592, 0.7057], ["N", "4a", 0.0304, 0.2274, 0.9473], ["N", "4a", 0.2051, 0.5444, 0.1874], ["N", "4a", 0.2446, 0.8094, 0.1845], ["S", "4a", 0.0203, 0.5049, 0.3892], ["S", "4a", 0.0756, 0.8313, 0.7309]], "relaxed_in": "r²SCAN+rVV10", "starting_structure": "a measured one from the Crystallography Open Database"}, "values": {"refractive_index_at_long_wavelengths": 2.12, "electronic_permittivity": 4.48, "refractive_index_at_589_nm": 2.31, "refractive_index_at_589_nm_by_polarisation": {"along a": 2.08, "along b": 2.65, "along c": 2.17}, "birefringence_at_long_wavelengths": 0.401, "birefringence_at_589_nm": 0.574, "abbe_number": 5.6, "onset_of_direct_absorption_at_1_per_μm_eV": 2.91, "onset_above_band_gap_eV": 0.04, "onset_of_direct_absorption_at_10_per_μm_eV": 2.99, "direct_absorption_at_589_nm_per_μm": 0, "efficiency_of_an_ideal_solar_cell_0.5_μm_thick_by_direct_absorption_percent": 5.7}, "ground_state": {"method": "r²SCAN+rVV10", "program": "dft", "energy_above_hull_meV_per_atom": 125, "magnetic_order": "none"}, "notes_on_the_results": {"notes": ["Every transition is moved up by 0.64 eV, which makes the least direct gap 2.89 eV, as in HSE06. The band gap in HSE06 is 2.87 eV, and without phonons nothing is absorbed between the two.", "The transition across r²SCAN+rVV10's least direct gap, at a point near k = (0.27, 0, 0), is weak: its Kane energy 2|p|²/m is 0.09 eV, as a mean over polarisations (0.27 along a, 0.00 along b and 0.00 along c). The first transition at that point whose mean Kane energy is 1 eV or more lies 0.38 eV higher. But absorption is strong just above that gap, so the transition across the least direct gap doesn't describe the edge.", "The polarisations' onsets lie close together: their spread, from where one reaches 1 per μm to where all do, is 0.03 eV.", "Up to 10 eV, the mean ε₂, smoothed by 0.1 eV, has peaks of 7.1 at 3.3 eV, 6.2 at 4.6 eV, 2.4 at 7.0 eV and 2.6 at 9.3 eV.", "Sunlight (AM1.5G) offers 2.6 mA/cm² above the band gap of 2.87 eV, of which a film 500 nm thick on a mirror, with no reflection at its front, absorbs 2.4. With only the radiative loss of a perfect absorber with that gap, a film's efficiency would be 5.7%."]}, "run_times": {"this_property": ["HSE06 single point with band energies (80 atoms, 15 k-points, bands at 9 k-points): 67 s on 32 vCPUs (Intel Xeon).", "r²SCAN+rVV10 single point with independent-particle optics (80 atoms, 20 k-points, 10-point k-mesh for the optics, 330 bands, k·p interpolation between the k-points): 80 s on 16 vCPUs (Intel Xeon).", "r²SCAN+rVV10 single point with independent-particle optics (80 atoms, 20 k-points, 1 k-point for the optics, 105 empty bands): 65 s on 16 vCPUs (Intel Xeon).", "Together these used 74 vCPU-minutes."]}}